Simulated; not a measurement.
{"conductor": "RhAl (CsCl type)", "boundary": "Σ59 (7-13)[11-2] symmetric tilt boundary", "disorientation_deg": 46.0, "series": ["The resistance of grain boundaries in RhAl (CsCl type): symmetric tilt about [11-2]", "The resistance of the Σ59 (7-13)[11-2] symmetric tilt boundary in cubic conductors"], "method": "Landauer transmission at zero bias between two semi-infinite perfect crystals, from plane-wave PAW DFT in our DFT code, in r²SCAN, PBEsol and LAK (the meta-GGA of Lebeda, Aschebrock and Kümmel), all on one structure. The junction's potential comes from a slab of 246 atoms, with about 15 Å or more of each crystal, k-points that span 57 Å or more, Fermi–Dirac occupations at 300 K and no search for lower electronic states. Each crystal's potential comes from a bulk run of its own. The plane waves fade out smoothly around 450 eV in r²SCAN, 360 eV in PBEsol and 570 eV in LAK. The conductance per area, G, is averaged over the electrons' energies at 300 K, with the atoms at rest, and is summed over 575 inequivalent k-points in r²SCAN, which the program refined. With G₁ and G₂ the perfect crystals' ballistic conductances, the specific resistance is 1/G − (1/G₁ + 1/G₂)/2, a formula that takes the arriving electrons' directions to be randomised. 1 fΩ m² is 10⁻¹⁵ Ω m². In r²SCAN, PBEsol and LAK we left out the program's second self-consistent run, at 300 K and on refined k-points.", "structure_found_by": "The clean boundary is flat, ordered and at 0 K. 480 trials on interatomic potentials, ranked by the learned potential PET-MAD, proposed its forms, at the crystal's own composition. r²SCAN relaxed the best in a periodic bicrystal, whose boundaries are about 13 Å apart, and this is the lowest that ended soundly, or the simplest that ties with it. It was then set between two perfect crystals at r²SCAN's lattice, which were held at the offset of that bicrystal's grains, and r²SCAN relaxed the 18 Å between them again, in a slab with about 7 Å or more of each.", "tests": "On 15 ordered grain boundaries in 11 conductors, 25 Å of each crystal in the slab changed the resistance by at most 0.5%. Relaxing a region about 10 Å thicker around each of those boundaries changed its resistance by at most 2%. As a second code, SIESTA with TBtrans repeated 200 of our smaller ordered boundaries in PBEsol, on the same structures and by the same formula. Of those, 95 had a guest, and 183 were drawn at random. It gave no result on 2 more. Our DFT code's whole resistance differed from SIESTA's by a median 1.3%, and by at most 20%.", "lab_check": "We found no usable measurement of the resistance of a boundary or fault in such a compound. On elemental metals' clean boundaries this method missed its lab check, as in earlier studies, since real polycrystals resisted up to several times as much.", "doubts": ["Some of these results are doubtful; see the notes after them."], "results": {"r²SCAN": {"specific_resistance_fOhm_m2": 3.74, "conductance_per_fOhm_m2": 0.1665, "perfect_crystal's_ballistic_conductance_per_fOhm_m2": 0.441, "percent_of_channels_reflected": 62.3, "program's_estimate_of_the_k_sum's_error_in_the_conductance_percent": 0.7}, "PBEsol": {"specific_resistance_fOhm_m2": 3.56, "conductance_per_fOhm_m2": 0.173, "perfect_crystal's_ballistic_conductance_per_fOhm_m2": 0.451, "percent_of_channels_reflected": 61.7, "program's_estimate_of_the_k_sum's_error_in_the_conductance_percent": 0.7}, "LAK": {"specific_resistance_fOhm_m2": 4.06, "conductance_per_fOhm_m2": 0.1561, "perfect_crystal's_ballistic_conductance_per_fOhm_m2": 0.426, "percent_of_channels_reflected": 63.4, "program's_estimate_of_the_k_sum's_error_in_the_conductance_percent": 0.7}}, "range_across_methods_as_percent_of_their_mean": 13.1, "resistivity_that_one_such_boundary_across_a_line_every_10_nm_would_add_uOhm_cm": {"r²SCAN": 37.4, "PBEsol": 35.6, "LAK": 40.6}, "copper_calculated_likewise": {"boundary": "Σ5 (210)[001] symmetric tilt boundary", "specific_resistance_fOhm_m2": {"r²SCAN": 0.142, "PBEsol": 0.14, "LAK": 0.146}, "this_boundary's_over_that": {"r²SCAN": 26, "PBEsol": 25, "LAK": 28}}, "the_boundary": {"about": "In r²SCAN, for the clean boundary in the periodic bicrystal. A bond joins unlike atoms within 3.22 Å. An atom is disturbed if its neighbours lie, as a root mean square, over a tenth of the shortest bond from their places in either grain.", "lattice_constants_A": [2.979, 2.979, 2.979], "energy_J_m2": 1.704, "excess_volume_A3_per_A2": 0.49, "repeat's_area_A2": 68.1, "the_boundary's_plane_is": "no mirror or glide plane", "disturbed_atoms_per_nm2": 39.6, "net_bonds_missing_per_nm2": 14.7, "shortest_distances_A": {"bicrystal": {"Al–Al": 2.58, "Al–Rh": 2.4, "Rh–Rh": 2.49}, "bulk": {"Al–Al": 2.98, "Al–Rh": 2.58, "Rh–Rh": 2.98}}}, "its_electrons": {"method": "r²SCAN", "percent_reflected_at_0.15_eV_below_the_Fermi_level_at_it_and_0.15_eV_above": [61, 62, 64], "least_and_most_Bader_charge_e": {"between_the_crystals": {"Rh": [-2.52, -1.65], "Al": [1.77, 2.15]}, "in_the_lower_crystal": {"Rh": -2.15, "Al": 2.15}}}, "structure": {"repeat_in_the_plane_A": [[7.2959, 0.0, 0.0], [1.216, 9.3402, 0.0]], "lower_crystal": {"fills_the_heights_below_A": 3.323, "vectors_A": [[7.2959, 0.0, 0.0], [1.216, 9.3402, 0.0], [-1.216, -2.6912, 0.3878]], "atoms_A": [["Rh", 3.577, 4.789, 4.583], ["Al", 3.577, 6.689, 6.328]]}, "atoms_between_A": [["Rh", 6.015, 3.52, 3.426], ["Al", 2.367, 6.849, 3.612], ["Rh", 4.801, 0.829, 3.817], ["Al", 1.151, 4.156, 4.0], ["Rh", 4.803, 7.482, 4.2], ["Al", 7.233, 1.464, 4.399], ["Rh", 3.584, 4.788, 4.567], ["Al", 7.24, 8.115, 4.781], ["Rh", 2.37, 2.095, 4.968], ["Al", 6.023, 5.419, 5.167], ["Rh", 2.371, 8.749, 5.362], ["Al", 4.808, 2.725, 5.561], ["Rh", 1.15, 6.056, 5.728], ["Al", 3.592, 0.043, 5.953], ["Rh", 7.247, 3.359, 6.129], ["Al", 3.591, 6.689, 6.328], ["Rh", 6.028, 0.667, 6.538], ["Al", 2.388, 3.999, 6.711], ["Rh", 6.032, 7.327, 6.899], ["Al", 1.159, 1.294, 7.139], ["Rh", 4.82, 4.623, 7.262], ["Al", 1.163, 7.939, 7.536], ["Rh", 3.599, 1.936, 7.685], ["Al", 7.258, 5.28, 7.906], ["Rh", 3.605, 8.594, 8.063], ["Al", 6.046, 2.583, 8.274], ["Rh", 2.388, 5.892, 8.392], ["Al", 6.047, 9.207, 8.706], ["Rh", 1.194, 3.208, 8.824], ["Al", 4.864, 6.526, 9.008], ["Rh", 7.261, 0.486, 9.276], ["Al", 3.613, 3.811, 9.459], ["Rh", 7.257, 7.151, 9.645], ["Al", 2.374, 1.147, 9.878], ["Rh", 6.075, 4.459, 10.009], ["Al", 2.437, 7.832, 10.246], ["Rh", 4.899, 1.787, 10.391], ["Al", 1.168, 5.091, 10.631], ["Rh", 4.872, 8.394, 10.749], ["Al", 7.32, 2.4, 10.899], ["Rh", 3.661, 5.737, 10.94], ["Rh", 2.383, 3.152, 11.661], ["Al", 7.199, 9.05, 11.811], ["Rh", 1.166, 0.411, 12.17], ["Al", 6.079, 6.344, 12.172], ["Al", 4.936, 3.692, 12.203], ["Rh", 1.275, 6.952, 12.214], ["Al", 3.559, 1.025, 12.232], ["Rh", 3.781, 5.666, 13.435], ["Al", 7.57, 2.353, 13.51], ["Rh", 5.03, 8.342, 13.616], ["Al", 1.36, 4.912, 13.65], ["Rh", 5.082, 1.698, 13.969], ["Al", 2.582, 7.799, 14.119], ["Rh", 6.233, 4.375, 14.343], ["Al", 2.533, 1.049, 14.599], ["Rh", 7.41, 7.044, 14.772], ["Al", 3.755, 3.689, 14.874], ["Rh", 0.152, 0.429, 15.156], ["Al", 5.024, 6.449, 15.362], ["Rh", 1.35, 3.143, 15.597], ["Al", 6.233, 9.118, 15.659], ["Rh", 2.549, 5.799, 15.975], ["Al", 6.198, 2.509, 16.098], ["Rh", 3.778, 8.495, 16.332], ["Al", 7.405, 5.2, 16.471], ["Rh", 3.756, 1.859, 16.702], ["Al", 1.318, 7.851, 16.839], ["Rh", 4.971, 4.54, 17.116], ["Al", 1.307, 1.214, 17.26], ["Rh", 6.18, 7.241, 17.506], ["Al", 2.54, 3.924, 17.679], ["Rh", 6.172, 0.587, 17.856], ["Al", 3.74, 6.596, 18.05], ["Rh", 7.386, 3.281, 18.283], ["Al", 4.962, 9.3, 18.431], ["Rh", 1.302, 5.976, 18.657], ["Al", 4.959, 2.647, 18.826], ["Rh", 2.521, 8.665, 19.025], ["Al", 6.167, 5.335, 19.218], ["Rh", 2.521, 2.011, 19.42], ["Al", 7.387, 8.034, 19.603], ["Rh", 3.729, 4.705, 19.824], ["Al", 7.379, 1.382, 19.987], ["Rh", 4.944, 7.399, 20.199], ["Al", 1.295, 4.074, 20.384], ["Rh", 4.946, 0.748, 20.576], ["Al", 2.509, 6.769, 20.77], ["Rh", 6.156, 3.439, 20.977], ["Al", 2.508, 0.117, 21.158], ["Rh", 7.373, 6.133, 21.357], ["Al", 3.725, 2.804, 21.551]], "upper_crystal": {"fills_the_heights_above_A": 21.647, "vectors_A": [[-7.2959, 0.0, 0.0], [-1.216, -9.3402, 0.0], [1.216, 2.6912, 0.3878]], "atoms_A": [["Rh", 4.935, 4.551, 17.091], ["Al", 4.935, 2.651, 18.836]]}}, "notes_on_the_results": {"doubts": ["In the transmission's longer slab r²SCAN leaves a force of 0.14 eV/Å on a relaxed atom."]}, "run_times": ["r²SCAN relaxation between two leads, in our DFT code (164 atoms): 130 s on 32 vCPUs (AMD EPYC).", "r²SCAN transmission in our DFT code, in which at least one calculation stopped for want of memory (246 atoms): 1,016 s on 32 vCPUs (AMD EPYC 9755).", "r²SCAN transmission in our DFT code (246 atoms): 360 s on one H100.", "PBEsol transmission in our DFT code (246 atoms): 12,749 s on 32 vCPUs (Intel Xeon).", "LAK transmission in our DFT code, in which at least one calculation stopped for want of memory: 1,026 s on 32 vCPUs (Intel Xeon).", "LAK transmission in our DFT code (246 atoms): 10,977 s on 32 vCPUs (Intel Xeon)."]}